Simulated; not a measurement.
{"material": "amorphous SiO₂/largely crystalline HfO₂ with an oxide layer of 75% Eu and 25% La", "family": "dipole layers between amorphous silica and largely crystalline hafnia", "design": {"dopant": "Eu", "codopant": "La", "share": 25}, "added_cations_1e14_per_cm2": {"Eu": 5.44, "La": 1.81}, "method": "Learned potentials made this structure. NEP89 quenched the two films, and PET-MAD relaxed them, and then, with every mass set to 25 u, melted the middle of the stack at 5000 K, held it at 3200 K for 4.5 ps, cooled it to 1400 K in 9 ps and then to 100 K, and relaxed it. r²SCAN in VASP at 420 eV (PAW, Γ point, dipole correction) then relaxed it for up to 12 steps, towards 0.12 eV/Å. Atoms tagged 0 stayed where the potentials put them, and those tagged 2 moved as one body. A threshold shift is the vacuum step of a blank, which is the same stack with a layer of HfO₂, less this stack's. The learned potential is poor for open 4f shells, so it melted Y in place of Eu, and only the DFT relaxation tells the two apart. There Eu is trivalent, with its 4f electrons held in the core, so their levels are left out of the gap. Our DFT code has no PAW file of Eu, Gd or Yb with 4f in the core, so VASP calculated these cells. The undoped ones are our DFT code's.", "check_against_measurements": "This method missed its check: for six elements, differences between mean shifts were 0.32 V off, where 0.25 was allowed and predicting no change gives 0.44. That supports a large change's direction, and not its size. The other quantities are unchecked. No measured shift was compared for Eu.", "limits": "There is no silicon channel, gate metal or fixed charge, and the layer was put at the interface by hand. The potentials have no explicit long-range electrostatics. PET-MAD's energies favour large dipoles more than r²SCAN's do, so it probably exaggerates differences between layers. The slab's free faces can set its gap. The melt's height is fixed by an assumed volume for each oxide, which the added thickness mostly repeats.", "note": "This is one small glass. Its step scatters from glass to glass by 0.6 to 1.2 V, depending on the layer, so only the mean of many is a prediction. A state's shares are of its weight inside VASP's PAW spheres, and another division would give other shares.", "zero_of_the_shifts": "The blank only adds HfO₂ to HfO₂, which should shift nothing, yet its vacuum step lies 0.26 ± 0.05 V from that of the stack with no layer, for an unknown cause. So the zero of these shifts is unsure by about that much, and those from the blank were mostly more negative than the measured ones.", "threshold_shift_of_all_cells_V": {"mean": -0.453, "standard_error": 0.068, "cells": 128, "mean_from_the_stack_with_no_layer": -0.188}, "r2SCAN": {"vacuum_step_hafnia_less_silica_eV": -0.992, "slab_gap_eV": 4.377, "highest_filled_state_shares": {"O": 0.91, "Si": 0.0, "Hf": 0.06, "Eu": 0.01, "La": 0.02}, "lowest_empty_state_shares": {"O": 0.14, "Si": 0.0, "Hf": 0.86, "Eu": 0.0, "La": 0.0}, "threshold_shift_V": -0.931, "largest_force_left_eV_per_angstrom": 0.168, "dopants": {"Eu": {"effective_coordination_number": 5.46, "oxygen_bond_angstrom": 2.343, "share_of_its_oxygens_on_Si": 0.64, "share_of_its_oxygens_on_Hf": 0.36}, "La": {"effective_coordination_number": 5.68, "oxygen_bond_angstrom": 2.428, "share_of_its_oxygens_on_Si": 0.67, "share_of_its_oxygens_on_Hf": 0.42}}, "Si_O_Si_bridges": 39, "oxygens_on_one_Si": 18, "O_O_bonds": 0}, "structure_from_the_learned_potentials": {"cell_angstrom": [10.5, 10.5, 29.0], "elements": "O O O O O Si O Si O O O O Si O Si O Si O Si O O O O Si O Si Si Si O Si O O O Si O Si Si O Si Si O O Si O O Si O Si O O O O O O O Si Si O O O O Si O O O O O O Si O O Si O O O O Hf O Hf Hf Hf Hf O O O O O O O Hf O O O O O O Hf O Hf Hf O O O O O O Hf O O O O Hf O Hf O O O Hf O Hf O O O O Hf O O O O O Hf Hf Hf O O Hf Hf O O Hf O Hf Hf Hf O Eu Eu La O Eu O Eu O O Eu O O O O Eu La O O O", "tags": "11101000101010011001111111101001000111111101001000110011101000000100001011211122222121222121112122121111212211212121222222112212221211111211211211111111111111111111", "positions_angstrom": [[4.632, 1.215, 10.436], [3.044, 7.824, 9.775], [7.796, 7.571, 12.026], [7.817, 4.798, 7.793], [6.182, 8.808, 13.971], [1.522, 1.25, 6.042], [5.402, 3.393, 7.536], [4.64, 0.647, 6.174], [5.54, 0.71, 16.453], [2.52, 8.545, 5.222], [3.659, 4.359, 9.551], [1.077, 5.396, 6.523], [4.569, 0.194, 9.219], [9.558, 6.74, 7.754], [8.636, 4.002, 6.637], [9.528, 1.18, 9.317], [4.487, 8.195, 10.486], [3.071, 0.876, 5.928], [10.462, 2.067, 8.396], [5.36, 6.939, 10.977], [4.166, 9.059, 11.836], [10.277, 7.336, 11.187], [1.021, 10.126, 14.681], [8.376, 2.867, 15.35], [0.687, 0.7, 11.496], [4.688, 9.094, 13.42], [0.009, 8.848, 14.654], [1.106, 8.886, 5.94], [8.031, 1.503, 14.47], [4.436, 5.568, 5.541], [0.708, 10.421, 5.48], [1.006, 3.004, 9.426], [4.964, 9.688, 5.54], [10.241, 6.297, 6.335], [1.336, 2.779, 5.437], [9.217, 8.397, 11.805], [6.923, 6.485, 11.122], [8.772, 1.698, 11.842], [2.135, 3.964, 10.144], [9.646, 0.709, 10.891], [7.47, 6.585, 9.593], [9.5, 5.145, 9.912], [2.011, 4.146, 6.069], [9.64, 9.01, 13.24], [1.316, 8.785, 7.566], [4.153, 4.334, 8.021], [2.896, 4.913, 13.851], [5.995, 3.208, 6.012], [0.04, 7.7, 5.557], [4.352, 5.691, 7.162], [10.277, 5.049, 12.556], [2.588, 3.257, 11.552], [7.597, 3.036, 5.906], [9.241, 5.176, 5.668], [2.951, 10.268, 9.099], [3.235, 3.496, 13.117], [10.492, 5.703, 11.113], [9.753, 3.099, 7.378], [9.047, 9.68, 10.842], [5.626, 4.54, 5.147], [3.855, 8.33, 7.461], [4.02, 8.399, 5.832], [4.667, 7.1, 5.095], [5.421, 1.825, 5.408], [1.115, 1.322, 7.588], [0.84, 7.489, 14.662], [2.792, 3.655, 7.422], [5.012, 0.698, 7.758], [2.661, 8.774, 8.484], [3.067, 4.83, 5.027], [6.974, 5.177, 12.087], [8.626, 5.834, 8.723], [3.813, 0.059, 18.349], [6.962, 2.626, 19.124], [2.142, 1.989, 23.971], [5.369, 6.04, 15.726], [3.936, 9.348, 19.92], [6.977, 8.1, 16.802], [7.392, 8.387, 23.544], [2.14, 5.8, 22.449], [0.391, 8.388, 23.547], [0.392, 3.136, 23.546], [7.392, 6.914, 22.156], [8.976, 0.344, 20.341], [0.391, 9.638, 21.962], [5.314, 9.261, 9.571], [0.392, 1.665, 22.157], [5.642, 7.242, 23.97], [0.392, 4.388, 21.964], [5.653, 6.891, 17.677], [9.139, 9.681, 23.918], [9.1, 8.432, 19.405], [0.749, 8.455, 17.827], [2.142, 5.68, 20.297], [9.14, 1.989, 23.97], [9.904, 3.333, 14.994], [3.892, 8.387, 23.548], [7.39, 1.664, 22.156], [5.611, 1.261, 18.358], [5.641, 5.8, 22.448], [7.454, 0.095, 18.224], [3.94, 5.75, 18.367], [5.642, 8.25, 19.367], [5.625, 5.17, 20.348], [2.141, 7.24, 23.973], [0.26, 5.89, 18.268], [5.64, 0.551, 22.446], [9.141, 7.24, 23.972], [5.657, 0.24, 20.267], [2.245, 1.586, 16.731], [3.889, 4.386, 21.965], [2.273, 1.592, 18.634], [7.391, 9.638, 21.961], [2.082, 6.868, 18.1], [3.889, 9.637, 21.963], [4.795, 3.113, 12.949], [2.139, 9.682, 23.921], [2.14, 0.552, 22.447], [0.392, 6.915, 22.158], [9.141, 0.552, 22.445], [5.641, 1.991, 23.971], [5.64, 4.432, 23.923], [7.253, 5.771, 18.211], [9.063, 5.652, 20.409], [7.391, 3.136, 23.547], [3.891, 1.664, 22.158], [2.168, 0.268, 20.311], [3.891, 6.913, 22.16], [7.389, 4.387, 21.964], [2.138, 4.431, 23.924], [7.474, 4.501, 19.766], [9.142, 5.801, 22.448], [7.427, 9.401, 19.863], [4.189, 2.647, 18.886], [3.629, 7.822, 16.924], [3.476, 6.44, 15.232], [3.759, 4.416, 19.806], [9.141, 4.43, 23.92], [1.812, 3.35, 19.434], [8.9, 1.612, 18.653], [5.642, 9.682, 23.92], [0.312, 4.697, 19.838], [0.453, 9.458, 19.585], [3.891, 3.136, 23.548], [2.39, 2.212, 13.701], [7.21, 10.031, 15.637], [0.358, 5.354, 14.665], [0.086, 1.512, 13.705], [7.35, 3.948, 14.651], [6.928, 2.961, 12.709], [1.979, 5.775, 16.327], [3.05, 0.869, 11.881], [3.667, 8.064, 14.139], [0.283, 0.716, 18.521], [7.171, 6.214, 14.392], [9.318, 9.073, 15.765], [2.301, 8.258, 19.738], [8.959, 6.175, 15.439], [9.381, 3.311, 19.517], [9.176, 7.358, 17.328], [3.163, 10.274, 15.891], [4.183, 0.104, 13.717], [1.474, 5.391, 10.516], [8.391, 2.396, 16.878]]}, "structure_after_r2SCAN": {"cell_angstrom": [10.5, 10.5, 29.0], "elements": "O O O O O Si O Si O O O O Si O Si O Si O Si O O O O Si O Si Si Si O Si O O O Si O Si Si O Si Si O O Si O O Si O Si O O O O O O O Si Si O O O O Si O O O O O O Si O O Si O O O O Hf O Hf Hf Hf Hf O O O O O O O Hf O O O O O O Hf O Hf Hf O O O O O O Hf O O O O Hf O Hf O O O Hf O Hf O O O O Hf O O O O O Hf Hf Hf O O Hf Hf O O Hf O Hf Hf Hf O Eu Eu La O Eu O Eu O O Eu O O O O Eu La O O O", "tags": "11101000101010011001111111101001000111111101001000110011101000000100001011211122222121222121112122121111212211212121222222112212221211111211211211111111111111111111", "positions_angstrom": [[4.698, 1.213, 10.461], [2.978, 7.769, 9.721], [7.631, 7.453, 11.991], [7.817, 4.798, 7.793], [5.742, 8.583, 13.961], [1.522, 1.25, 6.042], [5.402, 3.393, 7.536], [4.64, 0.647, 6.174], [4.904, 0.668, 16.383], [2.52, 8.545, 5.222], [3.625, 4.336, 9.552], [1.077, 5.396, 6.523], [4.599, 0.187, 9.235], [9.558, 6.74, 7.754], [8.636, 4.002, 6.637], [9.479, 1.105, 9.188], [4.402, 8.143, 10.455], [3.071, 0.876, 5.928], [10.462, 2.067, 8.396], [5.25, 6.865, 10.896], [3.968, 8.973, 11.776], [10.138, 7.263, 11.194], [0.522, 10.012, 14.781], [7.781, 2.582, 15.15], [0.483, 0.583, 11.401], [4.294, 8.994, 13.39], [-0.441, 8.707, 14.651], [1.106, 8.886, 5.94], [7.477, 1.297, 14.147], [4.436, 5.568, 5.541], [0.708, 10.421, 5.48], [0.959, 3.007, 9.399], [4.964, 9.688, 5.54], [10.241, 6.297, 6.335], [1.336, 2.779, 5.437], [9.024, 8.308, 11.732], [6.801, 6.382, 11.047], [8.533, 1.538, 11.65], [2.068, 3.987, 10.113], [9.467, 0.577, 10.741], [7.433, 6.566, 9.558], [9.458, 5.086, 9.884], [2.011, 4.146, 6.069], [9.399, 8.99, 13.146], [1.316, 8.785, 7.566], [4.153, 4.334, 8.021], [2.537, 4.848, 13.807], [5.995, 3.208, 6.012], [0.04, 7.7, 5.557], [4.352, 5.691, 7.162], [10.164, 4.924, 12.495], [2.387, 3.226, 11.509], [7.597, 3.036, 5.906], [9.241, 5.176, 5.668], [2.965, 10.265, 9.139], [2.85, 3.411, 13.128], [10.418, 5.648, 11.101], [9.753, 3.099, 7.378], [8.878, 9.539, 10.69], [5.626, 4.54, 5.147], [3.855, 8.33, 7.461], [4.02, 8.399, 5.832], [4.667, 7.1, 5.095], [5.421, 1.825, 5.408], [1.115, 1.322, 7.588], [0.414, 7.346, 14.683], [2.792, 3.655, 7.422], [5.012, 0.698, 7.758], [2.661, 8.774, 8.484], [3.067, 4.83, 5.027], [6.741, 5.021, 11.93], [8.626, 5.834, 8.723], [3.117, -0.065, 18.221], [6.311, 2.463, 18.949], [1.414, 1.784, 23.814], [4.69, 6.01, 15.627], [3.229, 9.197, 19.774], [6.339, 8.01, 16.825], [6.663, 8.182, 23.387], [1.412, 5.596, 22.292], [-0.337, 8.183, 23.39], [-0.337, 2.932, 23.389], [6.663, 6.709, 21.999], [8.237, 0.204, 20.208], [-0.338, 9.434, 21.805], [5.277, 9.225, 9.592], [-0.336, 1.461, 22.0], [4.914, 7.037, 23.813], [-0.336, 4.184, 21.807], [4.958, 6.774, 17.552], [8.411, 9.476, 23.761], [8.414, 8.279, 19.376], [0.052, 8.25, 17.784], [1.419, 5.509, 20.146], [8.412, 1.784, 23.813], [9.322, 3.071, 14.906], [3.164, 8.182, 23.391], [6.662, 1.459, 21.999], [4.925, 1.138, 18.289], [4.912, 5.596, 22.291], [6.742, -0.08, 18.128], [3.285, 5.641, 18.31], [4.925, 8.099, 19.271], [4.924, 4.959, 20.223], [1.412, 7.035, 23.816], [-0.376, 5.666, 18.109], [4.912, 0.346, 22.289], [8.413, 7.035, 23.815], [4.943, 0.072, 20.144], [1.579, 1.516, 16.628], [3.161, 4.182, 21.808], [1.578, 1.438, 18.514], [6.662, 9.433, 21.804], [1.42, 6.686, 18.031], [3.161, 9.432, 21.806], [4.379, 2.916, 12.974], [1.41, 9.477, 23.764], [1.412, 0.347, 22.29], [-0.337, 6.71, 22.0], [8.413, 0.347, 22.288], [4.913, 1.786, 23.814], [4.912, 4.228, 23.766], [6.506, 5.588, 18.077], [8.356, 5.447, 20.253], [6.663, 2.931, 23.39], [3.163, 1.46, 22.001], [1.461, 0.086, 20.18], [3.162, 6.708, 22.003], [6.66, 4.183, 21.806], [1.41, 4.227, 23.766], [6.769, 4.331, 19.609], [8.413, 5.596, 22.291], [6.71, 9.215, 19.724], [3.497, 2.499, 18.79], [2.96, 7.715, 16.864], [2.802, 6.452, 15.138], [3.055, 4.254, 19.68], [8.412, 4.225, 23.763], [1.123, 3.185, 19.319], [8.218, 1.407, 18.516], [4.913, 9.477, 23.763], [-0.391, 4.498, 19.686], [-0.222, 9.28, 19.482], [3.163, 2.931, 23.391], [1.933, 2.142, 13.63], [6.701, 9.982, 15.63], [-0.189, 5.125, 14.7], [-0.326, 1.321, 13.605], [6.795, 3.716, 14.516], [6.486, 2.683, 12.435], [1.449, 5.579, 16.282], [2.834, 0.855, 11.764], [3.13, 8.097, 14.066], [-0.403, 0.53, 18.417], [6.551, 6.002, 14.269], [8.769, 8.867, 15.649], [1.622, 8.087, 19.65], [8.374, 6.004, 15.32], [8.694, 3.179, 19.191], [8.498, 7.163, 17.269], [2.676, 10.266, 15.776], [3.877, 0.043, 13.646], [1.412, 5.414, 10.481], [7.731, 1.885, 16.612]]}, "run_times": ["melt and quench of 2 cells with the learned potential PET-MAD, 64 runs (164 atoms): 1,841 to 7,386 s each on 4 vCPUs (AMD EPYC, Intel Xeon).", "r²SCAN relaxation in VASP, 128 runs (164 atoms): 1,684 to 7,032 s each on 16 vCPUs (AMD EPYC, Intel Xeon).", "HSE06 single point in VASP, 4 runs (164 atoms): 1,469 to 5,395 s each on 16 vCPUs (AMD EPYC, Intel Xeon)."]}